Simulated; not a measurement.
{"material": "amorphous La₅₇Ti₄₃ oxide", "nominal_atomic_percent": {"La": 20.99, "O": 63.17, "Ti": 15.84}, "how_its_cells_were_made": "The learned potential PET-MAD-S 1.6 cooled 6 melts of about 101 atoms (starting temperature 3600 to 4100 K) at 79 to 91 K/ps, with its pressure corrected to DFT's, to 45% of their starting temperature, and then to 300 K in a few ps. VASP, in r²SCAN+rVV10 without spin, then relaxed each glass's atoms and volume at 0 K. Springs kept the hot anions from pairing. So fast a quench leaves more disorder than a real glass has, and the composition may really crystallise or unmix.", "cell": "Number 4 of 6. One cell's values scatter about the glass's.", "atoms_in_the_cell": {"La": 20, "O": 62, "Ti": 16}, "structure": {"method": "A learned potential's quench, last relaxed in r²SCAN+rVV10 by our DFT code.", "cubic_cell_side_angstrom": 11.175, "positions_angstrom": {"La": [[7.55, 8.03, 0.48], [8.43, 10.96, 5.86], [5.35, 1.89, 3.94], [10.16, 2.1, 2.95], [4.8, 1.83, 0.11], [3.38, 8.68, 2.18], [2.15, 10.41, 9.54], [5.58, 6.02, 3.28], [1.26, 3.03, 9.77], [9.88, 0.83, 10.46], [7.56, 2.52, 8.4], [10.82, 9.18, 2.09], [2.43, 3.7, 6.0], [4.75, 0.74, 7.27], [7.22, 7.3, 7.27], [9.22, 5.19, 10.05], [1.5, 6.76, 8.96], [1.89, 0.06, 4.69], [11.05, 8.2, 6.08], [9.99, 4.63, 6.33]], "O": [[7.06, 0.06, 7.94], [9.34, 1.87, 6.81], [5.76, 11.01, 5.17], [7.32, 8.82, 5.27], [9.82, 9.24, 4.37], [7.73, 4.75, 7.43], [0.97, 5.43, 5.02], [2.78, 10.46, 7.15], [2.39, 4.75, 8.38], [6.59, 6.01, 5.37], [10.61, 6.36, 7.8], [4.47, 6.1, 9.68], [0.55, 3.27, 7.39], [4.91, 0.07, 9.58], [3.53, 9.3, 4.9], [6.68, 10.22, 0.53], [3.21, 6.02, 3.03], [7.28, 1.21, 10.32], [0.47, 0.94, 8.71], [8.33, 9.28, 2.38], [7.22, 5.6, 0.06], [2.56, 1.13, 10.96], [5.07, 4.42, 1.57], [0.28, 8.86, 8.95], [2.84, 10.96, 2.39], [0.34, 0.23, 2.89], [6.37, 2.51, 6.27], [2.05, 7.5, 6.65], [8.41, 7.27, 9.33], [3.66, 2.52, 8.5], [9.22, 4.07, 4.08], [3.47, 1.67, 5.44], [5.03, 4.1, 4.59], [1.34, 8.18, 3.71], [9.08, 8.96, 7.36], [11.06, 10.91, 6.19], [9.65, 4.64, 1.37], [5.66, 3.75, 9.94], [4.75, 4.79, 7.2], [0.39, 5.24, 10.49], [5.5, 8.45, 3.28], [0.64, 2.11, 5.16], [5.17, 8.43, 6.63], [5.16, 7.13, 0.7], [8.78, 9.91, 10.02], [3.15, 4.04, 11.07], [0.28, 2.05, 0.86], [3.35, 8.36, 8.72], [0.66, 10.52, 0.35], [7.88, 6.66, 2.75], [10.71, 6.63, 2.82], [3.17, 2.65, 2.34], [1.45, 7.41, 1.02], [3.55, 9.18, 11.12], [6.12, 8.68, 9.56], [1.22, 4.86, 2.09], [6.08, 1.14, 1.94], [9.25, 6.8, 5.15], [8.05, 0.76, 3.75], [9.05, 0.65, 1.38], [9.58, 2.98, 9.52], [9.99, 7.34, 0.35]], "Ti": [[1.4, 6.31, 3.51], [5.4, 9.26, 4.92], [9.63, 8.63, 9.05], [7.57, 11.11, 2.06], [3.33, 8.72, 6.81], [4.56, 8.01, 10.16], [6.67, 10.72, 9.79], [4.11, 4.29, 8.85], [9.29, 5.44, 2.9], [5.5, 5.29, 11.16], [6.12, 4.38, 6.09], [8.45, 8.08, 4.07], [11.11, 1.47, 6.91], [0.19, 6.16, 0.92], [3.02, 4.28, 1.72], [1.53, 0.67, 1.3]]}}, "density": {"method": "The volume that VASP's r²SCAN+rVV10 gave after the learned potential's quench.", "known_error": "It was 4% from the measured density (root mean square) in 45 oxide glasses and dense films.", "g_per_cm3": 5.4}, "thermal_conductivity": {"method": "Calculated by the harmonic theory of Allen and Feldman, in r²SCAN+rVV10 without spin, by our plane-wave PAW DFT code. That relaxed the cell's atoms again at its volume, to 0.003 eV/Å, and found its force constants by perturbation theory, at 500 eV and Γ. They were interpolated to 4×4×4 wavevectors, with the long-ranged forces of the Born charges. A mode's diffusivity sums its couplings to the others by the heat flux, and we gave that sum's delta function a Gaussian's standard deviation of 1 meV, which is four spacings of the lower half of the modes. The modes have Bose–Einstein statistics, and the structure is frozen at every temperature. Anharmonicity, the long free paths of sound waves, any electrons' heat and a film's interfaces are left out.", "known_error": "It usually reads low, and it failed its check on films. For about 55 bulk oxide glasses at room temperature, it gave a median 0.8 of the measured value, and 0.65 to 1.1 for eight in ten. About a quarter of those were measured as diffusivities, which we multiplied by our own heat capacities. For 19 oxide and nitride films the median was 0.8 too, but that range was 0.5 to 1.6, and it predicted the changes between one laboratory's films no better than assuming none. In–Zn and In–Ga–Zn oxides read 0.45 to 0.75, and no oxide of Hf or Zr could be checked. Other temperatures are nearly unchecked, and the cold values can be much lower still, as Si₃N₄'s was at 100 K.", "at_300_k_w_per_m_k": 0.753, "along_x_y_and_z_at_300_k_w_per_m_k": [0.751, 0.728, 0.78], "by_temperature_w_per_m_k": {"100 K": 0.383, "150 K": 0.523, "200 K": 0.626, "250 K": 0.7, "300 K": 0.753, "400 K": 0.819, "500 K": 0.856, "600 K": 0.878}}, "dielectric_response": {"method": "Perturbation theory in r²SCAN+rVV10 by our DFT code, on a shifted 2×2×2 mesh, with the ions' part from the harmonic modes at Γ. One soft mode can dominate that part in a cell.", "known_error": "These weren't themselves checked against measurements. In 356 oxide cells both constants were a median 2% above those of a method in VASP, whose static constant erred by about 25% against measured oxides. That one was 1.6 to 1.8 times too high for five of nine films with much La or Zr, and only 0.4 to 0.6 of the four highest measured constants, those of Nb₂O₅, SrTa₂O₆, LaLuO₃ and a bismuth borate.", "electronic_dielectric_constant": 4.49, "static_dielectric_constant": 23.6, "mean_born_charges_e": {"La": 4.27, "O": -2.51, "Ti": 4.41}}, "run_times": ["r²SCAN+rVV10 relaxation, perturbation theory with a field and Allen–Feldman sums in our DFT code (98 atoms): 606 s on 16 vCPUs (AMD EPYC)."]}